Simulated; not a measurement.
{"formula": "La4N2BrCl", "space_group": "P-6m2", "property": "relaxed structure and formation energy", "method": {"name": "r²SCAN", "program": "dft", "known_error": "On compounds other than oxides and halides in our tests, it missed measured formation enthalpies by 0.06 eV per atom and volumes by 1.6% on average. Its competing phases and elements may have used any of our builds. Put on one zero, their energies agreed within 0.13 meV per atom in nine of ten, but about one magnetic run in fifty ended in another state."}, "notes": ["A learned potential took the relaxation's first steps, and DFT finished it. No distortion of lower symmetry was looked for, except any that an order of spins or orbitals brings, so the crystal may be unstable against one.", "The hull is built from a list of measured and predicted phases of these elements, in the same method. Most of those were relaxed by a learned potential and then loosely by DFT, which in a few left the potential's cell as it was.", "The states at the Fermi level are averaged over about 0.1 eV.", "A label such as La1 counts that element's sites, in the structure's order.", "Our list of phases has no other structure of this formula, so none was compared."], "structure": {"cell": {"a": 3.775, "c": 14.726}, "sites": [["La", "2g", 0, 0, 0.3481], ["La", "2h", "1/3", "2/3", 0.1632], ["N", "2i", "2/3", "1/3", 0.2571], ["Br", "1a", 0, 0, 0], ["Cl", "1d", "1/3", "2/3", 0.5]], "relaxed_in": "r²SCAN", "before_relaxation": {"source": "a calculated one from the Open Quantum Materials Database", "space_group": "P-6m2", "cell": {"a": 3.764, "c": 14.705}, "sites": [["La", "2g", 0, 0, 0.3475], ["La", "2h", "1/3", "2/3", 0.1622], ["N", "2i", "2/3", "1/3", 0.256], ["Br", "1a", 0, 0, 0], ["Cl", "1d", "1/3", "2/3", 0.5]]}}, "values": {"formation_energy_eV_per_atom": -1.771, "energy_above_hull_meV_per_atom": 0, "cohesive_energy_eV_per_atom": 5.26, "band_gap_eV": 0.0, "states_at_fermi_level_per_eV_per_atom": 0.21, "unenhanced_sommerfeld_coefficient_mJ_per_K2_per_mol_of_atoms": 0.5, "density_g_per_cm3": 6.39, "volume_Å3_per_atom": 22.72, "magnetic_order": "none", "dimensions_of_bonding": 3, "is_polar": false, "nearest_neighbours_Å": {"La–N": 2.56, "La–Cl": 3.12, "La–Br": 3.24}, "neighbours": {"La1": "3 N at 2.56 Å and 3 Cl at 3.12 Å [LaN₃Cl₃ octahedron, angles 74 to 95°]", "La2": "3 N at 2.58 Å, 3 Br at 3.24 Å and 9 La (3 at 3.49 and 6 at 3.77 Å) [LaN₃Br₃ octahedron, angles 71 to 97°]", "N": "6 La (3 at 2.56 and 3 at 2.58 Å)", "Br": "6 La at 3.24 Å", "Cl": "6 La at 3.12 Å"}, "lowest_mixture_of_other_formulas": [{"formula": "La2NBr", "space_group": "P6_3/mmc", "share_of_atoms": 0.5, "formation_energy_eV_per_atom": -1.689, "structure_is_from": "OQMD"}, {"formula": "La2NCl", "space_group": "R-3m", "share_of_atoms": 0.5, "formation_energy_eV_per_atom": -1.853, "structure_is_from": "OQMD"}], "energy_above_that_mixture_meV_per_atom": 0}, "notes_on_the_results": {"notes": ["Through its 3 N and 3 Cl, La1 shares a face with 1 La, edges with 9 La, and corners with 9 La (La–N/Cl–La 139 to 179°). Through its 3 N and 3 Br, La2 shares a face with 1 La, edges with 9 La, and corners with 9 La (La–N/Br–La 141 to 179°).", "The formation energy is relative to double hcp La, N₂ molecules, solid Br₂ and Cl₂ molecules.", "The relaxed crystal is itself among the listed phases, one from OQMD.", "No lower state came from starting with parallel spins.", "It has no gap, as the valence and conduction bands overlap, by at least 0.52 eV."]}, "run_times": {"relaxation_and_ground_state": ["The learned potential PET-MAD, first guess at the structure, which DFT may not use (8 atoms): 9 s on 4 vCPUs (AMD EPYC).", "r²SCAN single point, 5 runs (8 atoms): from 7 s (300 k-points, light settings) to 14 s (676 k-points) on 4 vCPUs (AMD EPYC), summing to 56 s.", "r²SCAN relaxation (8 atoms, 300 k-points, 5 steps): 13 s on 4 vCPUs (AMD EPYC).", "r²SCAN single point with band energies, 2 runs (8 atoms, 363 k-points): 9 s (bands at 14 k-points) and 15 s (bands at 123 k-points) on 4 vCPUs (AMD EPYC).", "r²SCAN single point with band energies (8 atoms, 363 k-points, bands at 323 k-points): 10 s on 16 vCPUs (AMD EPYC).", "Together these used 9.5 vCPU-minutes."]}}